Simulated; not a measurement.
{"material": "amorphous La₀.₇Al₀.₃O₀.₉₁N₀.₃₉ on monolayer MoTe₂", "family": "amorphous insulators on monolayer channels", "design": {"channel": "MoTe2", "host": "La", "guest": "Al", "share": 0.3, "nitrogen": 0.3}, "what": "one periodic stack of amorphous La₀.₇Al₀.₃O₀.₉₁N₀.₃₉ and monolayer MoTe₂, with two interfaces", "formula": "Al18La42Mo12H8N24O58Te24", "method": "A stack is periodic, with one perfect trigonal prismatic sheet of 12 formula units between the two faces of a film of the insulator. The film was melted and quenched alone by the learned potential PET-MAD, with every mass set to 25 u, and four hydrogens on each face, which extra anions balance (two H₂O in an oxide). Restraints kept it within 21 Å, the anions apart, and each hydrogen on an anion near its face. That potential, with D3's dispersion, laid the sheet on the film and set the stack's height. Then r²SCAN+rVV10 relaxed its atoms for up to about eight steps at Γ, and r²SCAN at one other k-point lined up the sheet and the film's middle by the potentials at their atoms. The insulator's edges are medians over 6 cells of the glass alone, which PET-MAD quenched and r²SCAN relaxed. They are from PBE0 with 1/ε∞ of exact exchange, in one snapshot of PET-MAD's zero-point and 300 K vibrations. The sheet is cut from the 2H crystal, as r²SCAN+rVV10 relaxes that. Its edges are the free sheet's in HSE06, each moved as spin–orbit coupling moves r²SCAN's. The code is our DFT code, but for the crystal, the spin–orbit shifts and the glass's ε∞, which are VASP's.", "check_against_measurements": {"summary": "This method failed its check, against 20 barriers for holes by photoemission on MoS₂ and WS₂ of one or more layers. A change of insulator was 1.31 eV off (root mean square), where 0.5 was allowed and predicting no change gives 1.28. The values were 1.0 eV off, and the worst, one each of TiO₂ and ZnO, 2.5 eV. Three changes of channel on silica were 0.95 eV off, against 0.57. Six conduction edges by internal photoemission were from 0.4 eV too low to 1.4 eV too high. These figures are from before hydrogen was tethered to the anions in the melt. The channel's gap, which the barrier for electrons subtracts, is unchecked, as are the density, the permittivity and the bonds.", "properties": {}}, "caveats": ["The barriers rest on the dipoles of the film's faces, which the potential and the assumed amount of hydrogen set, and the standard errors leave that out. The potential feels no long-range field, and nothing keeps a film unpolarised. So a stack's barriers are for the film's middle, between faces whose own can differ by 2 eV. An insulator that is grown on a sheet may meet it quite differently, and its screening of the sheet's gap isn't included.", "A stack has a gap if r²SCAN gives it over 0.3 eV at its one k-point. The others are averaged in, and the mean is unsound if they are the majority.", "By our own rule, a cell is partly crystallised if its cations' strongest Bragg peak is over half a perfect crystal's. Glassy ones have 0.15 to 0.4 of it, and some lie between.", "The hybrid's gaps of these glasses can miss those of real films by about 2 eV either way. Silica's is 9.9 eV against a measured 8.9 (Afanas'ev and Stesmans, 2000).", "The quick quench leaves defects in some films, such as molecules of water, or silicon with under four anions."], "this_stack": {"electron_barrier_ev": 2.327, "hole_barrier_ev": -0.079, "r2scan_gap_at_one_k_point_ev": 0.358}, "mean_of_all_stacks": {"electron_barrier_ev": null, "hole_barrier_ev": null, "percent_with_a_gap": 25.0}, "partly_crystallised": false, "strongest_bragg_peak_of_the_cations": 0.18, "closest_pair_across_without_hydrogen": {"atoms": "Te–O", "angstrom": 2.96}, "hydrogens_on_no_anion": 0, "oxygens_with_two_or_more_hydrogens": 0, "quench_ps": 15.0, "structure_from_learned_potential": {"lattice_angstrom": [[12.271, 0.0, 0.0], [-6.135, 10.627, 0.0], [0.0, 0.0, 26.37]], "sites_fractional": [["Mo", 0.1807, 0.6935, 0.0609], ["Te", 0.8491, 0.3582, 0.9969], ["Te", 0.8466, 0.3596, 0.1306], ["Mo", 0.3513, 0.0282, 0.0593], ["Te", 0.0152, 0.6931, 0.9927], ["Te", 0.0164, 0.6934, 0.1303], ["Mo", 0.1815, 0.1951, 0.0623], ["Te", 0.8467, 0.8603, 0.9956], ["Te", 0.851, 0.8612, 0.1314], ["Mo", 0.3482, 0.5246, 0.0628], ["Te", 0.0156, 0.195, 0.9953], ["Te", 0.0171, 0.1937, 0.1324], ["Mo", 0.513, 0.8593, 0.0616], ["Te", 0.1804, 0.524, 0.9949], ["Te", 0.1828, 0.529, 0.1294], ["Mo", 0.517, 0.3583, 0.0625], ["Te", 0.1795, 0.0275, 0.9926], ["Te", 0.184, 0.026, 0.1263], ["Mo", 0.6812, 0.6956, 0.0637], ["Te", 0.3501, 0.3586, 0.995], ["Te", 0.3507, 0.3587, 0.1303], ["Mo", 0.8499, 0.0283, 0.0635], ["Te", 0.5133, 0.6908, 0.9947], ["Te", 0.5127, 0.6935, 0.1307], ["Mo", 0.6784, 0.19, 0.0624], ["Te", 0.3479, 0.8587, 0.9917], ["Te", 0.3449, 0.8608, 0.1279], ["Mo", 0.8497, 0.5297, 0.0626], ["Te", 0.5179, 0.195, 0.9918], ["Te", 0.5131, 0.1901, 0.13], ["Mo", 0.0134, 0.857, 0.0614], ["Te", 0.6813, 0.53, 0.9959], ["Te", 0.6825, 0.5279, 0.1304], ["Mo", 0.0168, 0.3589, 0.0641], ["Te", 0.6823, 0.0252, 0.9942], ["Te", 0.6799, 0.025, 0.1309], ["N", 0.2472, 0.4153, 0.3283], ["N", 0.321, 0.4803, 0.8809], ["O", 0.9205, 0.7056, 0.851], ["O", 0.9011, 0.3122, 0.6097], ["Al", 0.5793, 0.8143, 0.8437], ["O", 0.5275, 0.6846, 0.7953], ["Al", 0.859, 0.3569, 0.668], ["O", 0.74, 0.1298, 0.2931], ["La", 0.848, 0.148, 0.8006], ["O", 0.7627, 0.2536, 0.8603], ["O", 0.3349, 0.7291, 0.3321], ["O", 0.5716, 0.3668, 0.2296], ["N", 0.6197, 0.8987, 0.3902], ["Al", 0.0002, 0.7511, 0.5333], ["La", 0.9795, 0.2115, 0.5553], ["La", 0.631, 0.9187, 0.3024], ["Al", 0.1117, 0.6186, 0.478], ["O", 0.1891, 0.4002, 0.5635], ["La", 0.8835, 0.8801, 0.8628], ["O", 0.3331, 0.4889, 0.6537], ["Al", 0.9021, 0.627, 0.6384], ["O", 0.4518, 0.4476, 0.5235], ["O", 0.5944, 0.4706, 0.7839], ["O", 0.1709, 0.6596, 0.2403], ["O", 0.9406, 0.0769, 0.4668], ["O", 0.1006, 0.1696, 0.6263], ["Al", 0.5011, 0.1591, 0.5119], ["O", 0.6778, 0.9513, 0.8087], ["O", 0.1735, 0.1949, 0.5142], ["O", 0.5243, 0.3146, 0.3383], ["La", 0.3195, 0.5982, 0.2516], ["O", 0.1871, 0.4604, 0.7544], ["La", 0.2933, 0.5012, 0.4896], ["La", 0.803, 0.6137, 0.7605], ["La", 0.1553, 0.5459, 0.3655], ["Al", 0.114, 0.3163, 0.2824], ["O", 0.2201, 0.3857, 0.2292], ["O", 0.4537, 0.0126, 0.3316], ["O", 0.3723, 0.4219, 0.4253], ["La", 0.3608, 0.8439, 0.5349], ["O", 0.532, 0.0388, 0.4813], ["O", 0.5972, 0.8545, 0.71], ["O", 0.2632, 0.2455, 0.7432], ["O", 0.023, 0.744, 0.5994], ["La", 0.3724, 0.1354, 0.7024], ["La", 0.8843, 0.5081, 0.8787], ["O", 0.8669, 0.2385, 0.3865], ["La", 0.674, 0.6067, 0.5318], ["La", 0.9578, 0.0413, 0.3608], ["N", 0.5238, 0.6024, 0.2672], ["O", 0.4515, 0.8455, 0.2425], ["O", 0.8079, 0.6457, 0.3579], ["O", 0.0379, 0.7468, 0.752], ["La", 0.021, 0.758, 0.3997], ["O", 0.767, 0.8337, 0.3199], ["N", 0.6074, 0.2582, 0.5658], ["N", 0.962, 0.5338, 0.6688], ["O", 0.8639, 0.6167, 0.5123], ["O", 0.0964, 0.5992, 0.8407], ["La", 0.1015, 0.2766, 0.7018], ["Al", 0.9586, 0.3459, 0.4379], ["N", 0.9933, 0.5154, 0.4291], ["Al", 0.1005, 0.1975, 0.4571], ["O", 0.7982, 0.8098, 0.7751], ["La", 0.4355, 0.4486, 0.7212], ["O", 0.4585, 0.1049, 0.778], ["La", 0.6071, 0.0931, 0.6186], ["La", 0.0959, 0.0209, 0.2482], ["Al", 0.4707, 0.3853, 0.4624], ["O", 0.6936, 0.2907, 0.6664], ["O", 0.6628, 0.7658, 0.8825], ["La", 0.2158, 0.8155, 0.6712], ["O", 0.2368, 0.9277, 0.406], ["La", 0.2643, 0.845, 0.2852], ["Al", 0.6975, 0.871, 0.5604], ["N", 0.9685, 0.1148, 0.8615], ["La", 0.4124, 0.8711, 0.4033], ["Al", 0.858, 0.7599, 0.3072], ["La", 0.1405, 0.5223, 0.6134], ["La", 0.4813, 0.7266, 0.6417], ["O", 0.6218, 0.519, 0.445], ["N", 0.1687, 0.163, 0.4012], ["N", 0.4438, 0.2247, 0.4618], ["La", 0.7243, 0.0633, 0.454], ["O", 0.4364, 0.8133, 0.8479], ["N", 0.0967, 0.9737, 0.8184], ["La", 0.0312, 0.5248, 0.7535], ["O", 0.1639, 0.9771, 0.6736], ["La", 0.3435, 0.1296, 0.3668], ["La", 0.7118, 0.4335, 0.3822], ["O", 0.013, 0.892, 0.3225], ["O", 0.5675, 0.897, 0.574], ["La", 0.218, 0.0344, 0.4842], ["O", 0.8792, 0.6943, 0.2526], ["La", 0.5767, 0.2869, 0.8259], ["N", 0.6637, 0.735, 0.6006], ["La", 0.55, 0.5326, 0.8661], ["O", 0.8372, 0.4602, 0.7937], ["La", 0.4841, 0.9341, 0.7594], ["O", 0.6802, 0.4535, 0.8838], ["La", 0.588, 0.2068, 0.2779], ["Al", 0.8912, 0.9145, 0.4836], ["La", 0.3833, 0.3453, 0.2682], ["N", 0.3015, 0.1209, 0.2738], ["Al", 0.8528, 0.2755, 0.3214], ["N", 0.0403, 0.1452, 0.2862], ["La", 0.6792, 0.7368, 0.4058], ["N", 0.2968, 0.7281, 0.6092], ["O", 0.8403, 0.0061, 0.5805], ["N", 0.4675, 0.3281, 0.6561], ["N", 0.7317, 0.5331, 0.6184], ["O", 0.9175, 0.3055, 0.7198], ["Al", 0.6489, 0.772, 0.7485], ["O", 0.9893, 0.1139, 0.7531], ["N", 0.1179, 0.3523, 0.4367], ["O", 0.626, 0.6466, 0.7043], ["O", 0.2752, 0.7634, 0.7545], ["O", 0.8715, 0.7425, 0.6728], ["Al", 0.2345, 0.3377, 0.388], ["N", 0.2801, 0.6791, 0.4574], ["La", 0.0114, 0.9364, 0.7379], ["La", 0.8374, 0.4106, 0.5371], ["Al", 0.618, 0.358, 0.626], ["La", 0.2941, 0.613, 0.8176], ["La", 0.1454, 0.8123, 0.8257], ["O", 0.3563, 0.0325, 0.5432], ["N", 0.0033, 0.9028, 0.5265], ["O", 0.8998, 0.8591, 0.4217], ["O", 0.0796, 0.6825, 0.3314], ["O", 0.1234, 0.7686, 0.4933], ["O", 0.0089, 0.3767, 0.296], ["La", 0.3153, 0.3165, 0.5902], ["N", 0.4348, 0.9877, 0.6735], ["Al", 0.7122, 0.6629, 0.6478], ["N", 0.8619, 0.2631, 0.4939], ["La", 0.9933, 0.9476, 0.6109], ["O", 0.0686, 0.5369, 0.5363], ["N", 0.7799, 0.374, 0.3104], ["N", 0.7184, 0.8279, 0.4944], ["La", 0.192, 0.1911, 0.8292], ["La", 0.9495, 0.5563, 0.2631], ["O", 0.4068, 0.3035, 0.8538], ["H", 0.6402, 0.4501, 0.2371], ["H", 0.5591, 0.6077, 0.3027], ["H", 0.4711, 0.8734, 0.2079], ["H", 0.6017, 0.6394, 0.2447], ["H", 0.3057, 0.3987, 0.8972], ["H", 0.3003, 0.5223, 0.9101], ["H", 0.954, 0.1467, 0.8954], ["H", 0.7404, 0.2072, 0.8918]]}, "structure_after_r2scan": {"lattice_angstrom": [[12.271, 0.0, 0.0], [-6.135, 10.627, 0.0], [0.0, 0.0, 26.37]], "sites_fractional": [["Mo", 0.2305, 0.7477, 0.062], ["Te", 0.9084, 0.423, 0.002], ["Te", 0.9056, 0.4218, 0.1279], ["Mo", 0.4074, 0.1019, 0.0603], ["Te", 0.0732, 0.7552, 0.9919], ["Te", 0.0769, 0.7613, 0.1331], ["Mo", 0.2297, 0.2488, 0.0617], ["Te", 0.9049, 0.9222, 0.9978], ["Te", 0.9091, 0.9261, 0.1261], ["Mo", 0.4083, 0.5995, 0.0633], ["Te", 0.0747, 0.26, 0.9918], ["Te", 0.0734, 0.2548, 0.1342], ["Mo", 0.5829, 0.9241, 0.0623], ["Te", 0.2415, 0.5894, 0.9934], ["Te", 0.2419, 0.5919, 0.1319], ["Mo", 0.5879, 0.4221, 0.0632], ["Te", 0.2394, 0.0921, 0.9906], ["Te", 0.2411, 0.0919, 0.13], ["Mo", 0.7303, 0.7466, 0.0636], ["Te", 0.4129, 0.4252, 0.9994], ["Te", 0.4089, 0.4216, 0.1269], ["Mo", 0.9081, 0.1021, 0.0611], ["Te", 0.5725, 0.7564, 0.9935], ["Te", 0.5744, 0.7589, 0.1329], ["Mo", 0.7279, 0.2433, 0.0626], ["Te", 0.4068, 0.9236, 0.9966], ["Te", 0.406, 0.9274, 0.1246], ["Mo", 0.9084, 0.6029, 0.0643], ["Te", 0.5758, 0.2576, 0.9909], ["Te", 0.5719, 0.2519, 0.1325], ["Mo", 0.0837, 0.9236, 0.0607], ["Te", 0.7426, 0.5923, 0.9937], ["Te", 0.7401, 0.5898, 0.1345], ["Mo", 0.0855, 0.4223, 0.0643], ["Te", 0.7388, 0.0889, 0.9918], ["Te", 0.7414, 0.0891, 0.1326], ["N", 0.2384, 0.4006, 0.3277], ["N", 0.2799, 0.4373, 0.8778], ["O", 0.9032, 0.6953, 0.8507], ["O", 0.8908, 0.2947, 0.612], ["Al", 0.5665, 0.7999, 0.8446], ["O", 0.5126, 0.6748, 0.7945], ["Al", 0.8429, 0.3397, 0.6688], ["O", 0.7299, 0.1168, 0.2913], ["La", 0.836, 0.1415, 0.8041], ["O", 0.755, 0.2497, 0.8653], ["O", 0.3242, 0.7148, 0.3324], ["O", 0.5801, 0.3759, 0.2321], ["N", 0.607, 0.8806, 0.3903], ["Al", 0.9849, 0.7318, 0.5329], ["La", 0.9659, 0.1934, 0.5552], ["La", 0.616, 0.9041, 0.3028], ["Al", 0.092, 0.5975, 0.4772], ["O", 0.1731, 0.3821, 0.5639], ["La", 0.8664, 0.8704, 0.8601], ["O", 0.3138, 0.4706, 0.6544], ["Al", 0.8862, 0.61, 0.6384], ["O", 0.437, 0.4289, 0.5237], ["O", 0.5795, 0.4595, 0.7851], ["O", 0.1581, 0.6489, 0.2391], ["O", 0.9265, 0.0593, 0.4666], ["O", 0.0817, 0.1507, 0.6276], ["Al", 0.4856, 0.1405, 0.5119], ["O", 0.669, 0.9413, 0.813], ["O", 0.1576, 0.1773, 0.5142], ["O", 0.5189, 0.3016, 0.3408], ["La", 0.3068, 0.586, 0.2565], ["O", 0.1693, 0.4468, 0.7566], ["La", 0.2758, 0.483, 0.49], ["La", 0.7883, 0.6033, 0.76], ["La", 0.1428, 0.5309, 0.3685], ["Al", 0.1069, 0.3019, 0.2811], ["O", 0.2158, 0.373, 0.228], ["O", 0.4438, 0.9974, 0.3313], ["O", 0.3575, 0.4038, 0.4254], ["La", 0.3403, 0.8229, 0.5348], ["O", 0.5146, 0.0195, 0.4814], ["O", 0.588, 0.8459, 0.7106], ["O", 0.2448, 0.229, 0.7416], ["O", 0.0082, 0.7249, 0.599], ["La", 0.3564, 0.1196, 0.7044], ["La", 0.8685, 0.5021, 0.8799], ["O", 0.8587, 0.2184, 0.3848], ["La", 0.659, 0.5866, 0.5313], ["La", 0.9423, 0.0266, 0.3597], ["N", 0.5146, 0.5971, 0.2569], ["O", 0.4364, 0.8291, 0.2423], ["O", 0.8019, 0.632, 0.356], ["O", 0.0206, 0.7326, 0.7507], ["La", 0.011, 0.7478, 0.4001], ["O", 0.7532, 0.8161, 0.318], ["N", 0.5902, 0.2396, 0.5662], ["N", 0.9439, 0.5164, 0.6702], ["O", 0.8496, 0.5967, 0.5118], ["O", 0.0792, 0.5836, 0.8428], ["La", 0.0832, 0.2642, 0.7022], ["Al", 0.9416, 0.3254, 0.4374], ["N", 0.9709, 0.4933, 0.4292], ["Al", 0.086, 0.18, 0.4564], ["O", 0.7839, 0.7978, 0.7738], ["La", 0.4192, 0.4325, 0.7207], ["O", 0.4545, 0.095, 0.7783], ["La", 0.5854, 0.0728, 0.6188], ["La", 0.0935, 0.0107, 0.2482], ["Al", 0.4559, 0.3676, 0.4624], ["O", 0.6779, 0.273, 0.6659], ["O", 0.6464, 0.7453, 0.8825], ["La", 0.1989, 0.7982, 0.6722], ["O", 0.2274, 0.9144, 0.4054], ["La", 0.254, 0.8342, 0.2872], ["Al", 0.6804, 0.8511, 0.5592], ["N", 0.9563, 0.1058, 0.8662], ["La", 0.399, 0.8561, 0.4043], ["Al", 0.8487, 0.7473, 0.3058], ["La", 0.125, 0.505, 0.6142], ["La", 0.4676, 0.7152, 0.6425], ["O", 0.6083, 0.4992, 0.4447], ["N", 0.1546, 0.146, 0.4006], ["N", 0.4276, 0.206, 0.4621], ["La", 0.7086, 0.0395, 0.4564], ["O", 0.4238, 0.7972, 0.8516], ["N", 0.0814, 0.9623, 0.8162], ["La", 0.0125, 0.5083, 0.7551], ["O", 0.1501, 0.96, 0.6737], ["La", 0.3346, 0.1191, 0.369], ["La", 0.714, 0.4237, 0.3856], ["O", 0.0034, 0.8794, 0.3213], ["O", 0.5515, 0.8788, 0.5726], ["La", 0.2024, 0.0176, 0.485], ["O", 0.8696, 0.6822, 0.2506], ["La", 0.5716, 0.2773, 0.825], ["N", 0.6451, 0.7155, 0.5995], ["La", 0.526, 0.511, 0.8652], ["O", 0.816, 0.4452, 0.7968], ["La", 0.4704, 0.9184, 0.7606], ["O", 0.6594, 0.4424, 0.8879], ["La", 0.5796, 0.1987, 0.2805], ["Al", 0.8756, 0.8967, 0.4828], ["La", 0.3838, 0.3399, 0.271], ["N", 0.3006, 0.1153, 0.2733], ["Al", 0.8453, 0.2601, 0.3205], ["N", 0.03, 0.1301, 0.2837], ["La", 0.6651, 0.7191, 0.4043], ["N", 0.2829, 0.7091, 0.6086], ["O", 0.8231, 0.9863, 0.5786], ["N", 0.4523, 0.3114, 0.6572], ["N", 0.7159, 0.5156, 0.6186], ["O", 0.8988, 0.2903, 0.7222], ["Al", 0.6342, 0.7574, 0.7476], ["O", 0.9747, 0.1057, 0.757], ["N", 0.1031, 0.3351, 0.4363], ["O", 0.6101, 0.633, 0.7035], ["O", 0.2596, 0.7466, 0.757], ["O", 0.8553, 0.728, 0.6713], ["Al", 0.2204, 0.3212, 0.3878], ["N", 0.2579, 0.6549, 0.454], ["La", 0.9988, 0.9296, 0.7364], ["La", 0.821, 0.3906, 0.5373], ["Al", 0.6019, 0.3405, 0.626], ["La", 0.2778, 0.6009, 0.8204], ["La", 0.1272, 0.7999, 0.824], ["O", 0.3404, 0.0146, 0.5438], ["N", 0.9852, 0.8816, 0.5258], ["O", 0.8862, 0.8449, 0.4205], ["O", 0.0711, 0.67, 0.3326], ["O", 0.1081, 0.75, 0.4926], ["O", 0.0005, 0.3604, 0.294], ["La", 0.2994, 0.2998, 0.5916], ["N", 0.4158, 0.9667, 0.6758], ["Al", 0.6951, 0.6453, 0.647], ["N", 0.8433, 0.2434, 0.4934], ["La", 0.9757, 0.9279, 0.6099], ["O", 0.0551, 0.5198, 0.5362], ["N", 0.7748, 0.3618, 0.3122], ["N", 0.7023, 0.81, 0.4929], ["La", 0.1777, 0.183, 0.8283], ["La", 0.9392, 0.5435, 0.2656], ["O", 0.3938, 0.2857, 0.8532], ["H", 0.6449, 0.461, 0.2403], ["H", 0.5797, 0.6224, 0.2852], ["H", 0.4531, 0.8597, 0.2078], ["H", 0.5691, 0.6142, 0.2251], ["H", 0.2888, 0.3715, 0.8983], ["H", 0.2156, 0.4486, 0.899], ["H", 0.9384, 0.1367, 0.8997], ["H", 0.7321, 0.1994, 0.8959]]}, "definitions": "The barrier for holes is the channel's valence edge less the insulator's, and that for electrons is the insulator's conduction edge less the channel's. By our own rule, the glass's valence edge passes over one filled level for every 20 anions, which in oxides usually puts it 0.2 to 0.7 eV under the highest, and with nitrogen can put it further. Its conduction edge passes over up to as many empty levels that are spread over fewer than ten atoms.", "notes_on_the_results": {"why_null": "Most of this design's stacks have no gap, so charge can cross their interfaces and pin the line-up. The mean barriers are left null, as are those of each stack with no gap."}, "run_times": ["r²SCAN and HSE06 on the channel in our DFT code, 2 runs (3 to 12 atoms): 17 to 235 s each on 16 vCPUs (AMD EPYC, Intel Xeon).", "melt, quench and vibrations of the glass with PET-MAD, 6 runs (99 atoms): 1,739 to 2,345 s each on 4 vCPUs (AMD EPYC).", "r²SCAN relaxation of the glass in our DFT code, 6 runs (99 atoms): 188 to 431 s each on 16 vCPUs (AMD EPYC).", "levels of the glass in our DFT code, once with HSE06 and twice with dielectric-dependent PBE0, 6 runs (99 atoms): 230 to 363 s each on 16 vCPUs (AMD EPYC).", "melt and quench of the film with PET-MAD, 16 runs (150 atoms): 1,892 to 2,724 s each on 4 vCPUs (AMD EPYC).", "relaxation of the sheet on the film with PET-MAD and D3, 16 runs (186 atoms): 389 to 907 s each on 4 vCPUs (AMD EPYC).", "r²SCAN+rVV10 relaxation of the stack in our DFT code, 16 runs (186 atoms): 154 to 288 s each on 16 vCPUs (AMD EPYC, Intel Xeon)."]}